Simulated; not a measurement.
{"formula": "FeCo6", "space_group": "R-3m", "property": "Bader charges", "method": {"name": "r²SCAN, with Bader's analysis of the density", "program": "our DFT code", "known_error": "In our tests on over 100 crystals, our DFT code's and VASP's mean charges of an element differed by 0.01 e in the median, and by about 0.3 e at most, in perchlorates, where our DFT code's match a calculation with all the electrons."}, "notes": ["Sites are numbered by element in the order of the structure's list, and are given only where an element's atoms differ by 0.05 e or more.", "A Bader charge is not an oxidation state: in a salt it's usually smaller, and in an alloy it also counts how the atoms share the space.", "Our own script averages the atoms' charges, and gives any maximum of the density on a bond between two like atoms of a non-metal or metalloid to those atoms.", "Electrons between the atoms, as in an electride, count as an atom's unless the density has a maximum there.", "The remaining notes are on the crystal's structure and ground state.", "r²SCAN puts the magnetic metals Cr, Fe and Co too low in energy beside many of their compounds, so one that has been made can seem unstable, most of all where that element is among its competing phases.", "r²SCAN can give a metal moments that are too large, or that the real one lacks, and can choose the wrong order."], "structure": {"cell": {"a": 3.974, "c": 17.028}, "sites": [["Fe", "3a", 0, 0, 0], ["Co", "6c", 0, 0, 0.1428], ["Co", "6c", 0, 0, 0.286], ["Co", "6c", 0, 0, 0.4296]], "relaxed_in": "r²SCAN", "starting_structure": "a calculated one from the Alexandria database"}, "values": {"mean_charges_e": {"Fe": 0.26, "Co": -0.04}, "charges_of_unlike_sites_e": {"Co1": -0.03, "Co2": -0.09, "Co3": -0.01}, "mean_basin_volumes_Å3": {"Fe": 10.7, "Co": 11.2}}, "ground_state": {"method": "r²SCAN", "program": "our DFT code", "energy_above_hull_meV_per_atom": 10, "magnetic_order": "ferromagnetic"}, "run_times": {"this_property": ["Our DFT code, r²SCAN single point with Bader charges (7 atoms, 1,323 k-points, spin-polarised): 62 s on 4 vCPUs (AMD EPYC)."]}}